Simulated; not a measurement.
{"material": "amorphous As₃₄Ge₂₉S₃₇", "family": "infrared chalcogenide glasses", "design": {"base": "As", "second": "S", "second_percent": 37, "third": "Ge", "third_percent": 29, "fourth": null, "fourth_percent": 0}, "nominal_atomic_percent": {"As": 34.0, "Ge": 29.0, "S": 37.0}, "method": "One cell of this glass, which learned potentials quenched from the melt and DFT then relaxed. One cell's values scatter about the glass's. The melts were cooled under a load, which was chosen to bring six trial glasses near their measured densities. So fast a quench leaves more disorder than a real glass has, and the composition may really crystallise or unmix. VASP then calculated the cells in r²SCAN+rVV10 at one k-point, without spin. A cell counts as relaxed if no force is over 0.15 eV/Å. A learned potential proposes how the ions follow a strain or a field, and directions in which it slides are pinned. That can leave one cell's modulus a fifth too high. The moduli are Voigt's averages, an upper bound. Neighbours are counted within 0.4 Å of the sum of their covalent radii but not across four-membered rings, and their means are over the atoms. The mean bond length averages each kind of bond's median. The formation energy is from the elements' crystals and molecules, whose runs had their own cutoff and k-meshes, with no correction. The electrons' responses are plain r²SCAN's. The spectrum is of independent electrons on a finer mesh, with the empty bands raised by HSE06's shift. Tauc's line is fitted where α is 100,000 to 400,000 per cm. The index is at 1550 nm, from that spectrum alone. The index leaves out the defects' absorption, below the Tauc gap or under 0.25 eV in r²SCAN. A nearly gapless cell's index can be a fifth from the others'.", "check_against_measurements": {"summary": "Against measurements on chalcogenide films and glasses, this method's mean error, and its root-mean-square error in a change, were: density 3% low and 4% (32 cases, and 1 with no value); Young's modulus 14% low and 20% (32 cases); index 7% high and 11% (18 cases); dielectric constant κ 4% high and 24% (8 cases, and 2 with no value); Tauc gap 22% low and 29% (27 cases). Over amorphous materials of all sorts, they were 1% high and 2% for 50 bond lengths, and 1% high and 13% for 53 coordination numbers. Between like materials the Tauc gap did no better than predicting no change. There were too few cases to judge dielectric constant κ. No formation energy or thermal conductivity was compared.", "properties": {"density": {"bar": "met", "least_change_taken_as_resolved": "10%"}, "Young's modulus": {"bar": "missed, with an error in a change of 20%, against a bar of 13% and 44% for predicting no change", "least_change_taken_as_resolved": "22%"}, "refractive index": {"bar": "missed, with an error in a change of 11%, against a bar of 3.5% and 22% for predicting no change", "least_change_taken_as_resolved": "13%"}, "mean bond length": {"bar": "missed, with an error in a change of 2.7% among films, against a bar of 2% and 22% for predicting no change", "least_change_taken_as_resolved": "4%"}, "mean coordination number": {"bar": "missed, with an error in a change of 13% (15% among films), against a bar of 10% and 69% for predicting no change", "least_change_taken_as_resolved": "17%"}}, "failed": {"Tauc gap, between like materials": "an error in a change of 29%, against a bar of 9% and 24% for predicting no change"}}, "atoms_in_the_cell": {"As": 34, "Ge": 29, "S": 37}, "density_g_per_cm3": 3.803, "youngs_modulus_gpa": 25.623, "mean_coordination": 2.9, "mean_bond_length_angstrom": 2.366, "formation_energy_ev_per_atom": -0.099, "bulk_modulus_gpa": 18.303, "shear_modulus_gpa": 10.114, "failures": [], "structure_from_the_learned_potential": {"cubic_cell_side_angstrom": 13.617, "positions_angstrom": {"As": [[3.541, 8.233, 5.615], [1.824, 5.371, 9.319], [3.483, 2.372, 7.553], [1.111, 7.946, 6.15], [6.251, 10.441, 8.989], [12.09, 11.493, 12.469], [10.685, 5.669, 12.821], [5.308, 7.235, 7.136], [1.679, 12.079, 3.187], [0.602, 5.769, 12.607], [4.116, 10.494, 6.405], [12.8, 4.42, 6.953], [3.766, 10.198, 8.847], [11.666, 11.605, 10.051], [10.234, 9.669, 10.526], [8.153, 7.189, 9.177], [6.364, 9.471, 6.728], [12.469, 4.066, 12.147], [1.492, 5.014, 1.18], [8.642, 12.359, 7.265], [9.959, 0.813, 7.732], [3.982, 4.202, 9.096], [6.348, 8.412, 10.42], [6.413, 13.447, 7.405], [0.403, 7.794, 3.645], [9.213, 9.675, 4.632], [12.427, 7.384, 13.215], [0.371, 2.492, 5.919], [9.504, 9.035, 8.29], [2.528, 3.735, 5.754], [0.067, 3.576, 9.152], [0.666, 12.597, 12.146], [4.201, 7.76, 9.261], [1.193, 1.626, 8.121]], "Ge": [[8.906, 12.149, 4.821], [1.327, 5.596, 6.905], [11.392, 7.68, 7.272], [12.133, 3.278, 0.83], [10.604, 4.869, 4.741], [3.436, 7.674, 3.048], [0.945, 13.148, 0.941], [3.745, 2.679, 11.01], [6.84, 1.092, 10.504], [11.088, 13.582, 13.233], [9.981, 5.953, 10.427], [12.232, 12.829, 5.237], [10.085, 13.474, 10.037], [10.677, 9.259, 2.717], [6.286, 0.639, 5.065], [6.212, 7.082, 0.827], [0.058, 10.253, 3.609], [8.205, 4.865, 7.75], [2.297, 2.898, 0.109], [6.904, 6.498, 4.552], [3.607, 9.13, 0.21], [8.403, 4.435, 1.563], [7.434, 9.174, 1.337], [12.321, 8.354, 10.938], [4.142, 3.315, 3.728], [1.536, 10.338, 12.084], [7.368, 2.729, 4.493], [5.934, 1.583, 13.529], [8.844, 11.421, 12.969]], "S": [[9.583, 8.82, 0.791], [9.663, 6.278, 6.405], [4.354, 9.662, 2.228], [4.223, 1.049, 4.384], [5.854, 4.187, 5.268], [10.544, 13.417, 3.941], [0.589, 13.605, 4.407], [7.01, 12.629, 3.735], [9.204, 13.254, 0.702], [3.791, 10.538, 12.117], [9.324, 3.007, 5.432], [4.355, 7.117, 13.201], [11.782, 7.409, 3.453], [13.403, 4.221, 2.414], [8.825, 5.915, 3.189], [7.398, 2.586, 12.003], [10.047, 2.886, 1.515], [12.551, 10.641, 5.545], [12.075, 0.02, 7.314], [12.021, 6.598, 9.455], [2.614, 1.041, 1.301], [1.609, 2.33, 11.629], [9.651, 4.019, 9.411], [7.257, 9.221, 3.596], [4.667, 0.589, 10.947], [6.741, 10.947, 0.252], [7.039, 1.814, 8.401], [1.372, 9.08, 0.345], [0.732, 9.18, 10.305], [10.924, 1.366, 11.493], [5.367, 6.215, 2.743], [7.465, 5.53, 13.438], [12.576, 0.879, 1.129], [4.426, 3.519, 13.084], [7.993, 12.778, 10.75], [12.188, 10.694, 2.0], [6.896, 2.898, 2.197]]}}, "structure_relaxed_by_dft": {"cubic_cell_side_angstrom": 13.661, "positions_angstrom": {"As": [[3.423, 8.379, 5.683], [1.541, 5.187, 9.376], [3.972, 3.067, 7.312], [0.979, 8.218, 6.461], [6.439, 10.281, 8.996], [12.13, 11.573, 12.633], [10.58, 5.764, 12.652], [5.099, 7.147, 7.076], [1.804, 12.092, 3.93], [0.506, 5.737, 12.566], [4.295, 10.573, 6.428], [13.179, 4.237, 6.549], [3.933, 10.239, 8.893], [11.602, 11.627, 10.233], [10.28, 9.602, 10.648], [8.192, 7.204, 8.952], [6.427, 9.26, 6.736], [12.361, 4.136, 12.006], [1.221, 4.878, 1.128], [8.608, 12.292, 7.38], [9.851, 0.727, 7.918], [3.886, 4.432, 9.363], [6.48, 8.266, 10.434], [6.414, 13.481, 7.391], [0.416, 8.081, 3.951], [9.289, 9.663, 4.712], [12.393, 7.374, 13.171], [1.273, 2.971, 5.228], [9.605, 9.121, 8.366], [3.098, 4.709, 5.673], [0.235, 3.143, 8.7], [0.67, 12.621, 12.338], [4.236, 7.766, 9.314], [1.856, 1.776, 7.351]], "Ge": [[8.899, 12.106, 4.93], [1.346, 5.821, 6.997], [11.517, 7.801, 7.302], [11.856, 3.289, 0.585], [11.04, 4.692, 4.965], [3.382, 7.539, 3.146], [0.794, 13.049, 1.352], [3.512, 2.647, 11.018], [6.609, 1.078, 10.532], [11.061, 13.659, 13.349], [9.979, 5.957, 10.244], [12.159, 13.007, 5.494], [9.9, 13.408, 10.203], [10.779, 9.339, 2.807], [6.617, 0.763, 5.094], [6.203, 7.151, 0.945], [13.658, 10.51, 3.937], [8.559, 4.516, 7.544], [2.055, 2.728, 0.126], [7.159, 6.208, 4.614], [3.481, 9.172, 0.328], [8.15, 4.389, 1.441], [7.512, 9.198, 1.448], [12.416, 8.344, 10.906], [4.709, 3.28, 3.472], [1.471, 10.398, 12.17], [8.256, 2.523, 4.247], [5.746, 1.612, 13.59], [8.736, 11.436, 13.025]], "S": [[9.678, 8.913, 0.865], [9.983, 6.25, 6.409], [4.12, 9.676, 2.391], [4.517, 1.144, 4.376], [6.442, 3.939, 5.019], [10.453, 13.552, 4.163], [0.299, 0.111, 4.394], [6.974, 12.51, 3.929], [9.2, 13.158, 0.799], [3.736, 10.566, 12.272], [9.763, 3.015, 6.05], [4.313, 7.182, 13.405], [11.942, 7.489, 3.531], [13.003, 4.348, 2.204], [8.899, 5.711, 3.052], [7.118, 2.651, 11.954], [9.694, 2.86, 0.963], [12.329, 10.799, 5.782], [12.07, 0.251, 7.533], [12.094, 6.616, 9.381], [2.511, 1.01, 1.424], [1.372, 2.28, 11.644], [9.928, 3.924, 9.371], [7.341, 9.168, 3.679], [4.402, 0.582, 10.697], [6.685, 10.933, 0.368], [7.024, 1.754, 8.448], [1.245, 9.01, 0.314], [0.735, 9.251, 10.312], [10.699, 1.319, 11.572], [5.453, 6.271, 2.893], [7.285, 5.592, 13.422], [12.493, 1.126, 1.04], [4.139, 3.48, 13.077], [7.756, 12.79, 10.879], [12.244, 10.886, 2.223], [6.61, 2.74, 1.834]]}}, "run_times": ["melt and quench on a learned NEP in LAMMPS, and an anneal on PET-MAD-S 1.6, 6 runs (100 atoms): 1,339 to 1,378 s each on 4 vCPUs (AMD EPYC).", "r²SCAN+rVV10 relaxation in VASP, 6 runs (100 atoms): 343 to 1,715 s each on 16 vCPUs (AMD EPYC).", "r²SCAN response to a field in VASP, 4 runs (100 atoms): 1,005 to 1,163 s each on 16 vCPUs (Intel Xeon).", "r²SCAN+rVV10 force constants in VASP, 3 runs (100 atoms): 422 to 661 s each on 16 vCPUs (AMD EPYC, Intel Xeon).", "r²SCAN+rVV10 elastic constants in VASP, 6 runs (100 atoms): 842 to 1,110 s each on 16 vCPUs (AMD EPYC, Intel Xeon).", "HSE06 levels in VASP, 4 runs (100 atoms): 125 to 186 s each on 16 vCPUs (AMD EPYC, Intel Xeon).", "r²SCAN optical spectrum in VASP, 4 runs (100 atoms): 365 to 650 s each on 16 vCPUs (AMD EPYC, Intel Xeon)."]}